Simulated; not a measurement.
{"formula": "U2O2Te", "space_group": "I4/mmm", "property": "band gap", "method": {"name": "HSE06, without phonons or spin–orbit coupling", "program": "dft", "known_error": "We have no test on such magnets, and in our tests on four magnetic dioxides of actinides HSE06 missed the measured gap by 0.3 eV on average."}, "notes": ["The least direct gap is taken within one spin.", "HSE06's band edges were sought on its k-mesh, at points where the ground state's bands lie at or near their edges, and where its own levels pointed to a narrower gap. So a place that symmetry doesn't fix is usually taken from those bands, and is only rough.", "HSE06 with spin–orbit coupling isn't set up here for magnets.", "Spin–orbit coupling, which is left out, splits a partly filled f shell, and may change this gap markedly.", "Coordinates of k are in the reciprocal axes of the conventional cell.", "The remaining notes are on the crystal's structure and ground state.", "A partly filled 5f shell has several states in r²SCAN, and a calculation can end in one that is up to 0.1 eV per atom above the lowest, with another gap and another ranking of the magnetic orders. In our tests, r²SCAN's volumes for metals with moments on uranium ran from 4% too small to 7% too large.", "DFT can miss strong correlation in the 5f bands of uranium, so the real states at the Fermi level may be quite different.", "Without a U, r²SCAN can turn an insulating oxide or halide with moments into a metal.", "r²SCAN can give a metal moments that are too large, or that the real one lacks, and can choose the wrong order."], "caution": "The crystal's structure or ground state is in some doubt; see the notes after the results.", "values": {"band_gap_eV": 0.59, "gap_type": "indirect", "valence_top_at": "zone-boundary point k = (0.5, 0.5, 0)", "conduction_bottom_at": "near k = (0.39, 0.38, 0.99)", "least_direct_gap_eV": 0.69, "least_direct_gap_at": "zone-boundary point k = (0.5, 0.5, 0)", "band_gap_with_spin_orbit_eV": null}, "structure": {"cell": {"a": 3.995, "c": 12.836}, "sites": [["U", "4e", 0, 0, 0.3471], ["O", "4d", 0, 0.5, 0.25], ["Te", "2a", 0, 0, 0]], "relaxed_in": "r²SCAN", "starting_structure": "a calculated one from the Materials Project"}, "ground_state": {"method": "r²SCAN", "program": "dft", "energy_above_hull_meV_per_atom": 0, "band_gap_eV": 0.0, "band_gap_with_spin_orbit_eV": 0.0, "magnetic_order": "ferromagnetic", "kind_of_order_is_decided_in_this_method": false}, "notes_on_the_results": {"notes": ["Both edges belong to the majority spin.", "The structure was relaxed as a metal's, since r²SCAN leaves it no gap.", "The remaining notes are on the crystal's structure and ground state.", "One compound that might be among its lowest competing phases, U₁₇O₃₁ (from the Materials Project, space group Cm, with 48 atoms in its primitive cell), went uncalculated, so the energy above the hull may be too low.", "The ground state's moments on uranium are the spins alone, without the orbital moments that spin–orbit coupling brings. The real moments on uranium, and their order, may be quite different, and in many such metals they vanish.", "The magnetic order is undecided, since the lowest states are too close to rank with confidence.", "Spin–orbit coupling takes the ground state's density of states at the Fermi level from 0.23 to 0.28 per eV per atom."]}, "run_times": {"this_property": ["HSE06 single point with band energies, 3 runs (5 atoms, 168 k-points, spin-polarised): from 23 min to 29 min (both of those: bands at 14 k-points) on 16 vCPUs (AMD EPYC), summing to 75 min.", "PBEsol+U single point, 2 runs (5 atoms, 24 k-points, spin-polarised): 6 to 95 s each on 4 vCPUs (AMD EPYC).", "PBEsol+U search for the lowest filling of the orbitals (5 atoms, 24 k-points, spin-polarised, light settings): 86 s on 4 vCPUs (AMD EPYC).", "Together these used 20 vCPU-hours."]}}